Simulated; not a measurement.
{"title": "Ligand swap with a co-reactant, on α-cristobalite SiO₂(101) with 4.9 single silanols per nm²: first TaCl₅ binds at O–H and loses Cl as HCl; and in this step AlMe₃ monomer swaps Me for the grafted group's Cl", "sort": "ligand swap with a co-reactant", "process": "Steps of this sort occur in a co-reactant's half-cycle of atomic layer deposition. These molecules and this surface are one of many combinations that were calculated for comparison, and need not be a working process.", "equation": "O–TaCl₄* + AlMe₃ → O–TaMeCl₃* + AlMe₂Cl", "notation": "A star marks what is bound to the surface. The atoms before a grafted atom count the surface's hydrogens that its ligands have taken, and it may be bonded to more. Me is methyl. AlMe₃ arrives as a monomer. Such compounds can form dimers or chains, and the energies leave out what it takes to part those.", "surface": "α-cristobalite SiO₂(101) with 4.9 single silanols per nm², carrying the product of O–H* + TaCl₅ → O–TaCl₄* + HCl. Its Ta atom is bonded to one O and one OH of the face's own", "molecules": ["TaCl₅, tantalum pentachloride", "AlMe₃, trimethylaluminium (TMA)"], "series": [{"series": "on α-cristobalite SiO₂(101) with 4.9 single silanols per nm²: first MCl₅ binds at O–H and loses Cl as HCl; and in this step AlMe₃ monomer swaps Me for the grafted group's Cl", "what_changes": "the central atom M", "here": "Ta"}, {"series": "on α-cristobalite SiO₂(101) with 4.9 single silanols per nm²: first TaL₅ binds at O–H and loses L as HL; and in this step AlMe₃ monomer swaps Me for the grafted group's L", "what_changes": "the ligand L", "here": "Cl"}], "method": {"slab": "The slab was cut from the bulk crystal, with two sheets of tetrahedra. Its lowest layers are held at the bulk's places, and their cut bonds are capped with H. Its top was annealed with the learned potential PET-MAD-S 1.6, and r²SCAN+rVV10 then chose among several forms. The cell has r²SCAN+rVV10's own lattice constants. For this record DFT relaxed all but the 40 held atoms of the slab's 116 (TaSi₃₂H₁₅O₆₄Cl₄), in a periodic cell of 12.86 by 12.86 Å at 99° (1.63 nm²) that is 27.5 Å high.", "dft": "Plane-wave PAW DFT in our DFT code, with a cutoff of 540 eV (around which the plane waves fade out), the Γ point alone, Gaussian smearing of 0.01 eV and a dipole correction. Each gas is one molecule in a box, at the same cutoff. Structures were converged on r²SCAN+rVV10's own forces, to 0.03 eV/Å unless a doubt says otherwise, by our optimiser, in which a learned potential only chooses the next point. Each energy is then a single point with a search for lower electronic states, magnetic ones included. The values in HSE06-D3(BJ), rev-vdW-DF2, RPBE and ωB97M-V are such single points on r²SCAN+rVV10's structures, and not those methods' own minima or saddles. RPBE has no dispersion term, so can put a state that dispersion binds, as it does a large adsorbed molecule, far too high.", "search": "Paths were searched with the potential PET-MAD (PET-MAD-S 1.6, learned from r²SCAN without spin), with D3(BJ) added. From 4 choices of reacting atoms it relaxed 224 poses with the bonds half made, tried to climb from 32 of them to saddles, and drove the bonds from 20 other starts, and found 8 paths, repeats included. A second learned potential made 184 further searches for saddles and relaxed 200 poses of the adsorbed gas. 5 of the lowest paths were then tried in DFT. The record gives one that runs downhill from the gas if there is one, and otherwise the lowest, preferring those without side reactions. Each saddle has a negative curvature in DFT, and was followed down on both sides. A lower path, or another reaction altogether, may exist. Any barrier between the gas and the path's start wasn't searched for in DFT.", "zero_point_terms": "They are harmonic, from the vibrations of 14 atoms at and around the reacting bonds, with all the others held. Each is for r²SCAN+rVV10's own states, and needn't suit a method whose value is between others. None is given for a value whose free molecule isn't wholly among those atoms.", "warnings": "The optimiser's points go through the program's interface for dynamics, which can warn of a trajectory's energy whenever the search jumps to an unrelated structure. A real change of electronic state at a given structure shows against its single point, and is then listed as a doubt."}, "known_errors": ["This sort of step hasn't been checked against measurements. Where 17 of our saddles' energies from the gas were set against experiments, mostly for small molecules on silicon and metals, r²SCAN+rVV10 was off by 0.38 eV on average (70% of their mean size), and too low in 16. On the same structures the error was 0.30 eV (55%) in rev-vdW-DF2, 0.28 eV (51%) in RPBE.", "In 97 random steps of this kind, searched with one potential, a second search with twice the tries found a path more than 0.1 eV lower, or one with no barrier, in 16, where barriers averaged 0.9 eV. Three slower ones hadn't ended, and neither search can find a mechanism that wasn't among its routes.", "On our structures, mostly of non-metals, VASP's single points repeated 133 of r²SCAN+rVV10's barriers to 0.008 eV on average (1% of their mean size), and 159 reaction energies to 0.012 eV (1%). A finer k-mesh moved such values by under 0.01 eV on average (under 1%), and by 0.17 eV at most.", "Energies are electronic ones, extrapolated to no smearing, with no zero-point, thermal or entropy terms and no spin–orbit coupling. They hold for this slab and coverage, and the slab's size wasn't varied for this case."], "reacting_bonds": {"site_and_mechanism": "through a ring of four atoms", "bonds_to_form": ["Ta112–C118", "Al117–Cl114"], "bonds_to_break": ["C118–Al117"], "bonds_free_to_break_or_stay": ["Ta112–Cl114"]}, "outcome": "One saddle was found on the path. The path's largest rise is from the path's end to the products apart.", "values": [{"quantity": "barrier", "definition": "The energy of the saddle less that of the adsorbed complex. The path itself starts 0.19 eV above the latter, and no barrier between those two was calculated.", "eV": {"r²SCAN+rVV10": 0.2, "HSE06-D3(BJ)": 0.15, "rev-vdW-DF2": 0.23, "RPBE": 0.23, "ωB97M-V": 0.16}, "agreement": "The slab's 4 methods with dispersion span 0.08 eV, or 40% of r²SCAN+rVV10's value.", "zero_point_term_to_add_eV": {"r²SCAN+rVV10": 0.01}}, {"quantity": "saddle's energy from the gas", "definition": "The energy of the saddle less that of the reactants apart. It's negative where the saddle lies below the gas's level.", "eV": {"r²SCAN+rVV10": -0.82, "HSE06-D3(BJ)": -0.94, "rev-vdW-DF2": -0.67, "RPBE": 0.02, "ωB97M-V": -0.86}, "agreement": "The slab's 4 methods with dispersion agree on the sign, and span 0.27 eV, or 33% of r²SCAN+rVV10's value."}, {"quantity": "reverse barrier", "definition": "The energy of the saddle less that of the path's end.", "eV": {"r²SCAN+rVV10": 0.71, "HSE06-D3(BJ)": 0.71, "rev-vdW-DF2": 0.65, "RPBE": 0.62, "ωB97M-V": 0.75}, "agreement": "The slab's 4 methods with dispersion span 0.10 eV, or 14% of r²SCAN+rVV10's value.", "zero_point_term_to_add_eV": {"r²SCAN+rVV10": 0.0}}, {"quantity": "largest rise", "definition": "Each method's own largest rise from one state to a later one, between the reactants and the products, among the states that it calculated. In r²SCAN+rVV10 it's from the path's end to the products apart.", "eV": {"r²SCAN+rVV10": 1.41, "HSE06-D3(BJ)": 1.36, "rev-vdW-DF2": 1.19, "RPBE": 0.23, "ωB97M-V": 1.42}, "agreement": "The slab's 4 methods with dispersion span 0.23 eV, or 16% of r²SCAN+rVV10's value."}, {"quantity": "adsorption energy", "definition": "The energy of the adsorbed complex less that of the reactants apart. It's negative where the gas binds, before it reacts. Only places near the reacting sites were searched.", "eV": {"r²SCAN+rVV10": -1.02, "HSE06-D3(BJ)": -1.09, "rev-vdW-DF2": -0.9, "RPBE": -0.21, "ωB97M-V": -1.01}, "agreement": "The slab's 4 methods with dispersion agree on the sign, and span 0.19 eV, or 19% of r²SCAN+rVV10's value. RPBE, without dispersion, has the same sign as r²SCAN+rVV10."}, {"quantity": "reaction energy", "definition": "The energy of the products apart less that of the reactants apart. It's negative where the step releases energy. The surface after was relaxed from this path's end, and may not be in its lowest form.", "eV": {"r²SCAN+rVV10": -0.13, "HSE06-D3(BJ)": -0.29, "rev-vdW-DF2": -0.14, "RPBE": -0.57, "ωB97M-V": -0.18}, "agreement": "The slab's 4 methods with dispersion agree on the sign, and span 0.16 eV, or 123% of r²SCAN+rVV10's value. RPBE, without dispersion, has the same sign as r²SCAN+rVV10."}, {"quantity": "reaction energy to the lowest product found", "definition": "The same equation's energy, to the lowest product of a separate search over sites and conformers, which a learned potential proposed and DFT relaxed. No path to that product was calculated. This case's series take this value. Its route or site, before it relaxed: through a ring of four atoms. In it Ta112 is bonded to O98, C118, Cl116, Cl115, Cl114 and O104; C118 is bonded to H119, H121, H120 and Ta112. It's the lower of the two in r²SCAN+rVV10, but in RPBE the product of the plain reaction energy lies lower.", "eV": {"r²SCAN+rVV10": -0.33, "HSE06-D3(BJ)": -0.38, "rev-vdW-DF2": -0.28, "RPBE": -0.42, "ωB97M-V": -0.43}, "agreement": "The slab's 4 methods with dispersion agree on the sign, and span 0.15 eV, or 45% of r²SCAN+rVV10's value. RPBE, without dispersion, has the same sign as r²SCAN+rVV10."}, {"quantity": "reaction energy before anything leaves", "definition": "The energy of the path's end less that of the reactants apart.", "eV": {"r²SCAN+rVV10": -1.53, "HSE06-D3(BJ)": -1.65, "rev-vdW-DF2": -1.33, "RPBE": -0.6, "ωB97M-V": -1.6}, "agreement": "The slab's 4 methods with dispersion agree on the sign, and span 0.32 eV, or 21% of r²SCAN+rVV10's value. RPBE, without dispersion, has the same sign as r²SCAN+rVV10."}, {"quantity": "desorption energy of what leaves", "definition": "The energy of the products apart less that of the path's end. It includes the surface's relaxation afterwards, and no barrier to it was searched for.", "eV": {"r²SCAN+rVV10": 1.41, "HSE06-D3(BJ)": 1.36, "rev-vdW-DF2": 1.19, "RPBE": 0.03, "ωB97M-V": 1.42}, "agreement": "The slab's 4 methods with dispersion agree on the sign, and span 0.23 eV, or 16% of r²SCAN+rVV10's value."}], "rate_constants": {"about": "log₁₀ of rates in s⁻¹ over one saddle at one site, by harmonic transition-state theory. Each takes its method's energies, and r²SCAN+rVV10's quantum vibrations of the atoms that the zero-point terms cover, with those under 50 cm⁻¹ raised to that. The spread is that of the methods with dispersion. It isn't the whole error, since tunnelling, other paths, anharmonic motion and the other atoms' entropy are left out. None is given where a barrier is too low for the theory, or from a molecule that the method binds by under 3kT. They haven't been checked against measurements, and aren't rates of growth or etching.", "tables": [{"of": "From the adsorbed complex over the saddle. The molecule can desorb instead, so this doesn't rank gases by how readily they react. The products lie above this saddle, so the whole step can be far slower.", "rates": [{"celsius": 100, "log10_per_second": {"r²SCAN+rVV10": 8.8, "HSE06-D3(BJ)": 9.6, "rev-vdW-DF2": 8.5, "RPBE": 8.5, "ωB97M-V": 9.5}, "spread_in_decades": 1.1}, {"celsius": 200, "log10_per_second": {"r²SCAN+rVV10": 9.4, "HSE06-D3(BJ)": 10.0, "rev-vdW-DF2": 9.2, "RPBE": 9.2, "ωB97M-V": 9.9}, "spread_in_decades": 0.8}, {"celsius": 300, "log10_per_second": {"r²SCAN+rVV10": 9.8, "HSE06-D3(BJ)": 10.3, "rev-vdW-DF2": 9.6, "RPBE": 9.6, "ωB97M-V": 10.2}, "spread_in_decades": 0.7}, {"celsius": 400, "log10_per_second": {"r²SCAN+rVV10": 10.1, "HSE06-D3(BJ)": 10.5, "rev-vdW-DF2": 9.9, "RPBE": 9.9, "ωB97M-V": 10.4}, "spread_in_decades": 0.6}]}, {"of": "Backwards from the path's end over the saddle. The molecule can desorb instead, so this doesn't rank gases by how readily they react.", "rates": [{"celsius": 100, "log10_per_second": {"r²SCAN+rVV10": 2.2, "HSE06-D3(BJ)": 2.3, "rev-vdW-DF2": 3.0, "RPBE": null, "ωB97M-V": 1.8}, "spread_in_decades": 1.2}, {"celsius": 200, "log10_per_second": {"r²SCAN+rVV10": 4.2, "HSE06-D3(BJ)": 4.3, "rev-vdW-DF2": 4.9, "RPBE": null, "ωB97M-V": 3.9}, "spread_in_decades": 1.0}, {"celsius": 300, "log10_per_second": {"r²SCAN+rVV10": 5.6, "HSE06-D3(BJ)": 5.6, "rev-vdW-DF2": 6.1, "RPBE": null, "ωB97M-V": 5.3}, "spread_in_decades": 0.8}, {"celsius": 400, "log10_per_second": {"r²SCAN+rVV10": 6.5, "HSE06-D3(BJ)": 6.5, "rev-vdW-DF2": 6.9, "RPBE": null, "ωB97M-V": 6.2}, "spread_in_decades": 0.7}]}]}, "notes": ["The first path began above the adsorbed complex, and had its top at -0.76 eV from the reactants apart in r²SCAN+rVV10. So the potential also drove the step's bonds from that complex, and DFT tried the lowest of those paths. This record gives the second path. The first's last energy is -0.13 eV."], "states": {"about": "All of these are r²SCAN+rVV10's, unless a key names another method. An atom's number is its place in the cell, and a bonded neighbour is any atom within about 1.3 times the sum of the covalent radii, which at a saddle can be a mere contact. Energies count from the surface before the step, with any arriving gas far away. An imaginary wavenumber is from DFT's curvature along a direction that the optimiser's model gave, so its size is a lower limit. Stiff vibrations are the harmonic ones above 1300 cm⁻¹, of the atoms around the reacting bonds alone. A slab's gap and edges are those of the whole thin slab at its k-points, surface states and underside included, so they aren't the material's own. Where a molecule has no bound empty level, its LUMO is a state of its box. The dipole is the whole cell's, and is positive where its positive end is on top.", "in_order": [{"state": "the surface before the step", "is": "a minimum", "lengths_Å": {"Ta112–Cl114": 2.37}, "bonded_neighbours_Å": {"Ta112": "O98 1.90, O104 2.34, Cl113 2.26, Cl116 2.33, Cl115 2.36, Cl114 2.37", "Cl114": "Ta112 2.37"}, "bader_charges_e": {"Ta112": 2.75, "Cl114": -0.59}, "gap_eV": {"r²SCAN+rVV10": 3.36, "HSE06-D3(BJ)": 4.29}, "band_edges_from_the_vacuum_eV": {"r²SCAN+rVV10": {"highest_filled": -7.96, "lowest_empty": -4.6}, "HSE06-D3(BJ)": {"highest_filled": -8.59, "lowest_empty": -4.3}}, "dipole_e_Å": -0.39}, {"state": "the arriving gas", "is": "a molecule of AlC₃H₉", "lengths_Å": {"C118–Al117": 1.95}, "stiff_vibrations_per_cm": [1443, 1446, 3005, 3067, 3098], "bonded_neighbours_Å": {"Al117": "C118 1.95, C122 1.95, C126 1.95", "C118": "H121 1.09, H120 1.09, H119 1.10, Al117 1.95"}, "bader_charges_e": {"Al117": 2.35, "C118": -0.75}, "homo_lumo_gap_eV": {"r²SCAN+rVV10": 5.74, "HSE06-D3(BJ)": 6.39}}, {"state": "the adsorbed complex", "is": "a minimum off the path, the lowest that was found with the gas whole, which may lie at another site", "energy_eV": -1.02, "lengths_Å": {"C118–Al117": 1.97, "Al117–O107": 2.01, "Al117–Si84": 3.33}, "stiff_vibrations_per_cm": [1443, 1448, 2992, 3054, 3065], "bonded_neighbours_Å": {"Si84": "O79 1.60, O88 1.61, O60 1.62, O107 1.66", "O107": "H111 0.97, Si84 1.66, Al117 2.01", "Al117": "C118 1.97, C122 1.97, C126 1.99, O107 2.01", "C118": "H121 1.09, H119 1.10, H120 1.10, Al117 1.97"}, "bader_charges_e": {"Si84": 3.36, "O107": -1.52, "Al117": 2.41, "C118": -0.71, "sum over the atoms from the gas": 0.04}, "gap_eV": {"r²SCAN+rVV10": 1.35, "HSE06-D3(BJ)": 2.26}, "dipole_e_Å": -0.59, "other_bonds_since_the_reactants": "O107–Al117 formed"}, {"state": "the path's start", "is": "a minimum", "energy_eV": -0.84, "lengths_Å": {"Ta112–C118": 2.34, "Al117–Cl114": 2.26, "C118–Al117": 2.18, "Ta112–Cl114": 2.53}, "other_bonds_since_the_reactants": "O104–Ta112 parted"}, {"state": "the saddle", "is": "a saddle", "energy_eV": -0.82, "lengths_Å": {"Ta112–C118": 2.28, "Al117–Cl114": 2.23, "C118–Al117": 2.34, "Ta112–Cl114": 2.57}, "angles_deg": {"Al117–C118–Ta112": 95, "Cl114–Ta112–C118": 81, "C118–Al117–Cl114": 88, "Ta112–Cl114–Al117": 90}, "imaginary_wavenumber_per_cm": 51, "stiff_vibrations_per_cm": [1426, 1439, 2939, 3001, 3123], "bonded_neighbours_Å": {"Ta112": "O98 1.87, C118 2.28, Cl113 2.29, Cl115 2.32, Cl116 2.39, Cl114 2.57", "Cl114": "Al117 2.23, Ta112 2.57", "Al117": "C126 1.94, C122 1.94, C118 2.34, Cl114 2.23", "C118": "H121 1.09, H119 1.10, H120 1.11, Ta112 2.28, Al117 2.34"}, "bader_charges_e": {"Ta112": 2.68, "Cl114": -0.75, "Al117": 2.38, "C118": -0.65}, "gap_eV": {"r²SCAN+rVV10": 2.53, "HSE06-D3(BJ)": 3.46}, "dipole_e_Å": 0.27, "other_bonds_since_the_reactants": "O104–Ta112 parted"}, {"state": "the path's end", "is": "a minimum", "energy_eV": -1.53, "lengths_Å": {"Ta112–C118": 2.17, "Al117–Cl114": 2.28, "C118–Al117": 3.64, "Ta112–Cl114": 2.73}, "stiff_vibrations_per_cm": [1405, 1438, 2960, 3090, 3138], "bonded_neighbours_Å": {"Ta112": "O98 1.90, C118 2.17, Cl115 2.30, Cl113 2.30, Cl116 2.41, Cl114 2.73", "Cl114": "Al117 2.28, Ta112 2.73", "Al117": "C122 1.94, C126 1.94, O107 1.95, Cl114 2.28", "C118": "H119 1.09, H121 1.09, H120 1.10, Ta112 2.17"}, "bader_charges_e": {"Ta112": 2.66, "Cl114": -0.78, "Al117": 2.42, "C118": -0.45}, "gap_eV": {"r²SCAN+rVV10": 2.76, "HSE06-D3(BJ)": 3.72}, "dipole_e_Å": -0.17, "other_bonds_since_the_reactants": "O107–Al117 formed, and O104–Ta112 parted"}, {"state": "the surface after the step", "is": "a minimum", "lengths_Å": {"Ta112–C118": 2.13}, "stiff_vibrations_per_cm": [1399, 1423, 2991, 3084, 3133], "bonded_neighbours_Å": {"Ta112": "O98 1.84, C118 2.13, Cl113 2.29, Cl115 2.30, Cl116 2.40", "C118": "H121 1.09, H119 1.09, H120 1.10, Ta112 2.13"}, "bader_charges_e": {"Ta112": 2.62, "C118": -0.48}, "gap_eV": {"r²SCAN+rVV10": 3.85, "HSE06-D3(BJ)": 4.79}, "band_edges_from_the_vacuum_eV": {"r²SCAN+rVV10": {"highest_filled": -7.98, "lowest_empty": -4.13}, "HSE06-D3(BJ)": {"highest_filled": -8.6, "lowest_empty": -3.81}}, "dipole_e_Å": 0.0, "other_bonds_since_the_reactants": "O104–Ta112 parted"}, {"state": "the leaving gas", "is": "a molecule of AlC₂H₆Cl", "lengths_Å": {"Al117–Cl114": 2.11}, "bonded_neighbours_Å": {"Cl114": "Al117 2.11", "Al117": "C122 1.94, C126 1.94, Cl114 2.11"}, "bader_charges_e": {"Cl114": -0.85, "Al117": 2.36}, "homo_lumo_gap_eV": {"r²SCAN+rVV10": 5.82, "HSE06-D3(BJ)": 6.49}}]}, "structures": {"about": "Positions in Å of the reacting groups and the atoms that hold them, with the vacuum along +z. The slab is periodic in its plane, so two bonded atoms may be printed a cell apart. The minima and saddles are r²SCAN+rVV10's.", "the path's start": "O98 1.23 11.09 13.84; O107 -0.47 5.32 14.32; Ta112 1.05 10.83 15.67; Cl113 -0.90 11.96 16.07; Cl114 -0.33 8.87 14.88; Cl115 2.35 12.65 16.31; Cl116 2.98 9.44 15.76; Al117 0.00 8.03 16.94; C118 0.73 9.90 17.80; H119 1.27 9.13 18.38; H120 1.43 10.74 17.95; H121 -0.17 10.18 18.34; C122 1.37 6.65 16.92; H123 2.20 6.83 17.61; H124 1.81 6.53 15.92; H125 0.93 5.68 17.17; C126 -1.73 7.88 17.81; H127 -2.36 8.76 17.64; H128 -2.27 7.01 17.41; H129 -1.64 7.73 18.89", "the saddle": "O98 1.20 11.07 13.85; O107 -0.48 5.38 14.35; Ta112 1.03 10.76 15.69; Cl113 -0.98 11.78 16.11; Cl114 -0.33 8.79 14.75; Cl115 2.22 12.60 16.44; Cl116 3.05 9.49 15.69; Al117 0.20 7.59 16.55; C118 0.73 9.60 17.63; H119 1.31 8.76 18.04; H120 1.31 10.44 18.04; H121 -0.24 9.65 18.11; C122 1.79 6.48 16.41; H123 2.60 6.77 17.08; H124 2.19 6.49 15.39; H125 1.52 5.45 16.63; C126 -1.41 7.17 17.55; H127 -2.16 7.96 17.48; H128 -1.87 6.26 17.15; H129 -1.21 6.99 18.61", "the path's end": "O98 1.22 11.01 13.89; O107 -0.53 5.53 14.33; Ta112 1.11 10.87 15.79; Cl113 -0.93 11.90 15.98; Cl114 -0.24 8.66 14.93; Cl115 2.29 12.71 16.51; Cl116 3.15 9.57 15.75; Al117 0.11 6.60 15.83; C118 0.72 9.74 17.59; H119 1.21 8.77 17.68; H120 1.17 10.40 18.34; H121 -0.34 9.63 17.82; C122 1.99 6.16 16.00; H123 2.47 6.65 16.84; H124 2.56 6.43 15.10; H125 2.10 5.08 16.14; C126 -1.30 6.27 17.13; H127 -2.29 6.55 16.74; H128 -1.35 5.22 17.44; H129 -1.16 6.86 18.04"}, "run_times": ["search for the lowest product with the learned potential PET-MAD and D3(BJ), 2 runs (118 to 129 atoms): 297 to 555 s each on 16 vCPUs (AMD EPYC, Intel Xeon).", "first guesses at the step's saddles with the learned potential PET-MAD and D3(BJ), 2 runs (118 to 129 atoms): 343 to 546 s each on 16 vCPUs (AMD EPYC).", "relaxations with a learned potential, and not DFT, 3 runs (116 to 129 atoms): 34 to 46 s each on one shared H100.", "checks of the proposed structures with the learned potential PET-MAD and D3(BJ), 3 runs (118 to 129 atoms): 45 to 864 s each on 8 vCPUs (AMD EPYC, Intel Xeon).", "r²SCAN+rVV10 relaxation in our DFT code, with the learned potential PET-MAD choosing the steps, 17 runs (112 to 129 atoms): 32 to 304 s each on 16 vCPUs (AMD EPYC, Intel Xeon).", "r²SCAN+rVV10 single point in our DFT code, with a search for lower electronic states, 23 runs (112 to 129 atoms): 43 to 315 s each on 16 vCPUs (AMD EPYC, AMD EPYC 9755, AMD EPYC 9R45, Intel Xeon, Intel Xeon 6975P-C).", "r²SCAN+rVV10 relaxation of a molecule in our DFT code, with the learned potential PET-MAD choosing the steps, 4 runs (6 to 13 atoms): 15 to 74 s each on 8 vCPUs (AMD EPYC, AMD EPYC 9755, Intel Xeon).", "r²SCAN+rVV10 single point of a molecule in our DFT code, with a search for lower electronic states, 4 runs (6 to 13 atoms): 27 to 100 s each on 8 vCPUs (AMD EPYC, AMD EPYC 9755, Intel Xeon).", "search for the step's paths with the learned potential PET-MAD and D3(BJ) (129 atoms): 7,889 s on 16 vCPUs (AMD EPYC).", "searches for saddles and their ends with a learned potential, and not DFT, 3 runs (129 atoms): 53 to 445 s each on one shared H100.", "turning groups about their bonds, with no energies: 4 s on 4 vCPUs (AMD EPYC).", "r²SCAN+rVV10 search for saddles and their ends in our DFT code, with the learned potential PET-MAD choosing the steps, 2 runs (129 atoms): 493 to 1,758 s each on 16 vCPUs (AMD EPYC, Intel Xeon).", "rev-vdW-DF2 single point in our DFT code, with a search for lower electronic states, 2 runs (116 to 119 atoms): 62 to 69 s each on 16 vCPUs (AMD EPYC, Intel Xeon).", "RPBE single point in our DFT code, with a search for lower electronic states, 2 runs (116 to 119 atoms): 52 to 71 s each on 16 vCPUs (AMD EPYC, Intel Xeon).", "HSE06-D3(BJ) single point in our DFT code, with a search for lower electronic states, 2 runs (116 to 119 atoms): 14 to 18 s each on one H100.", "ωB97M-V single point in our DFT code, with a search for lower electronic states, 2 runs (116 to 119 atoms): 36 to 52 s each on one H100.", "rev-vdW-DF2 single point of a molecule in our DFT code, with a search for lower electronic states, 3 runs (10 to 13 atoms): 15 to 38 s each on 8 vCPUs (AMD EPYC).", "RPBE single point of a molecule in our DFT code, with a search for lower electronic states, 3 runs (10 to 13 atoms): 9 to 24 s each on 8 vCPUs (AMD EPYC).", "HSE06-D3(BJ) single point of a molecule in our DFT code, with a search for lower electronic states, 3 runs (10 to 13 atoms): 18 to 52 s each on 8 vCPUs (AMD EPYC).", "ωB97M-V single point of a molecule in our DFT code, with a search for lower electronic states, 3 runs (10 to 13 atoms): 65 to 271 s each on 8 vCPUs (AMD EPYC, Intel Xeon).", "rev-vdW-DF2 single points on 4 structures in our DFT code, with a search for lower electronic states, 2 runs (129 atoms): 373 to 471 s each on 16 vCPUs (AMD EPYC, Intel Xeon).", "RPBE single points on 4 structures in our DFT code, with a search for lower electronic states, 2 runs (129 atoms): 165 to 226 s each on 16 vCPUs (AMD EPYC, Intel Xeon 6975P-C).", "HSE06-D3(BJ) single points on 4 structures in our DFT code, with a search for lower electronic states, 2 runs (129 atoms): 55 to 57 s each on one H100.", "ωB97M-V single points on 4 structures in our DFT code, with a search for lower electronic states, 2 runs (129 atoms): 133 to 145 s each on one H100.", "r²SCAN+rVV10 force constants by finite differences in our DFT code, 8 runs (116 to 129 atoms): 511 to 1,160 s each on 16 vCPUs (AMD EPYC, Intel Xeon, Intel Xeon 6975P-C).", "r²SCAN+rVV10 force constants by finite differences in our DFT code, 3 runs (10 to 13 atoms): 78 to 368 s each on 8 vCPUs (AMD EPYC, Intel Xeon).", "search for paths from the adsorbed complex with the learned potential PET-MAD and D3(BJ) (129 atoms): 3,140 s on 8 vCPUs (Intel Xeon).", "r²SCAN+rVV10 search for a saddle in our DFT code, with the learned potential PET-MAD choosing the steps (129 atoms): 244 s on 16 vCPUs (AMD EPYC)."]}